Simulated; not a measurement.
{"formula": "HfTiN", "space_group": "C2/m", "property": "Bader charges", "method": {"name": "r²SCAN, with Bader's analysis of the density", "program": "our DFT code", "known_error": "In our tests on over 100 crystals, our DFT code's and VASP's mean charges of an element differed by 0.01 e in the median, and by about 0.3 e at most, in perchlorates, where our DFT code's match a calculation with all the electrons."}, "notes": ["A Bader charge is not an oxidation state: in a salt it's usually smaller, and in an alloy it also counts how the atoms share the space.", "Our own script averages the atoms' charges, and gives any maximum of the density on a bond between two like atoms of a non-metal or metalloid to those atoms.", "Electrons between the atoms, as in an electride, count as an atom's unless the density has a maximum there.", "The values leave out spin–orbit coupling."], "values": {"mean_charges_e": {"Hf": 0.76, "Ti": 1.16, "N": -1.93}, "mean_basin_volumes_Å3": {"Hf": 18.4, "Ti": 11.8, "N": 11.7}}, "structure": {"cell": {"a": 11.218, "b": 3.121, "c": 5.368, "beta": 116.99}, "sites": [["Hf", "4i", 0.1196, 0, 0.2989], ["Ti", "4i", 0.3637, 0, 0.1931], ["N", "4i", 0.2489, 0, 0.7574]], "relaxed_in": "r²SCAN", "starting_structure": "a calculated one from the Alexandria database"}, "ground_state": {"method": "r²SCAN", "program": "our DFT code", "energy_above_hull_meV_per_atom": 36, "magnetic_order": "none"}, "notes_on_the_results": {"notes": ["The remaining notes are on the crystal's structure and ground state.", "Another structure of this formula, one from OQMD in space group Cmmm, lies 17 meV per atom below the crystal."]}, "run_times": {"this_property": ["Our DFT code, r²SCAN single point with Bader charges (6 atoms, 1,125 k-points): 42 s on 4 vCPUs (AMD EPYC)."]}}